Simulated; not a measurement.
{"formula": "BiHfTaO6", "space_group": "P-31c", "property": "refractive index and optical absorption", "method": {"name": "r²SCAN by independent particles, moved to HSE06's gap, without excitons, local fields, phonons or spin–orbit coupling", "program": "dft", "known_error": "In our tests on 54 crystals with direct gaps over 1.2 eV, it missed the refractive index measured below the gap by 3% on average, while Abbe numbers were about a quarter too high, and absorption near the edge was often only half the measured."}, "notes": ["If p, d or f levels of Bi form a band edge, spin–orbit coupling mixes them, which can shrink the spread between polarisations.", "The onsets share the error of HSE06's gap. In our tests on 25 oxides of early transition metals to which it gave 2 to 4 eV, HSE06 missed the measured gap, mostly an edge of absorption, by 0.4 eV on average, and was usually too wide.", "The remaining notes are on the crystal's structure and ground state.", "With spin–orbit coupling a gap in r²SCAN is usually too narrow, so it needn't be nearer the real one than the gap without."], "caution": "Some of these results are doubtful; see the notes after them.", "values": {"refractive_index_at_long_wavelengths": 2.21, "electronic_permittivity": 4.88, "refractive_index_at_589_nm": 2.28, "refractive_index_at_589_nm_by_polarisation": {"across c": 2.3, "along c": 2.24}, "birefringence_at_long_wavelengths": 0.058, "birefringence_at_589_nm": 0.054, "abbe_number": 23, "onset_of_direct_absorption_at_1_per_μm_eV": 4.19, "onset_above_band_gap_eV": 0.65, "onset_of_direct_absorption_at_10_per_μm_eV": 4.72, "direct_absorption_at_589_nm_per_μm": 0, "efficiency_of_an_ideal_solar_cell_0.5_μm_thick_by_direct_absorption_percent": 0.0}, "structure": {"cell": {"a": 5.396, "c": 9.802}, "sites": [["Bi", "2b", 0, 0, 0], ["Hf", "2c", "1/3", "2/3", 0.25], ["Ta", "2d", "2/3", "1/3", 0.25], ["O", "12i", 0.0123, 0.3704, 0.6392]], "relaxed_in": "r²SCAN", "starting_structure": "a calculated one from the Alexandria database"}, "ground_state": {"method": "r²SCAN", "program": "dft", "energy_above_hull_meV_per_atom": 70, "magnetic_order": "none"}, "notes_on_the_results": {"notes": ["Every transition is moved up by 0.76 eV, which makes the least direct gap 4.13 eV, as in HSE06. The band gap in HSE06 is 3.55 eV, and without phonons nothing is absorbed between the two.", "The transition across r²SCAN's least direct gap, at Γ, is allowed: its Kane energy 2|p|²/m is 1.40 eV, as a mean over polarisations (2.1 across c and 0.00 along c). That is summed over the 2 transitions within about 0.03 eV of the lowest.", "Some polarisation reaches 1 per μm at 4.16 eV, and at 4.36 eV all of them do, a spread of 0.20 eV. By axis, it is first reached at 4.16 eV across c and 4.36 eV along c.", "Up to 11 eV, the mean ε₂, smoothed by 0.1 eV, has peaks of 5.0 at 5.0 eV, 7.4 at 6.8 eV and 7.5 at 7.6 eV.", "Spin–orbit coupling, which is left out, narrows the least direct gap by 0.94 eV, and may move the onsets by as much. A solar cell's efficiency could be far from this one.", "The remaining notes are on the crystal's structure and ground state.", "Without spin–orbit coupling, a wide gap in r²SCAN of an oxide of Bi is typically within about 10% of the measured edge of absorption."]}, "run_times": {"this_property": ["HSE06 single point (18 atoms, 48 k-points): 18 s on 16 vCPUs (AMD EPYC).", "r²SCAN single point with independent-particle optics, 2 runs (18 atoms, 75 k-points): 16 s (1 k-point for the optics, 49 empty bands) and 7.0 min (74 empty bands, k·p interpolation between the k-points) on 4 vCPUs (AMD EPYC).", "Together these used 34 vCPU-minutes."]}}